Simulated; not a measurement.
{"formula": "Ca7IrN6", "space_group": "Ibam", "property": "band gap and magnetic moments under pressure", "method": {"name": "r²SCAN, from cells of slightly less and more volume with the shape and atoms relaxed, at 0 K", "program": "dft", "known_error": "In our tests of r²SCAN on nine mostly stiff crystals without moments, the gap's dE/d ln V was on average 1.0 eV from the measured one and its dE/dP 7 meV per GPa, though a soft crystal's error per GPa can be many times that, and those tests say nothing of a magnet's slopes."}, "notes": ["The slopes leave out spin–orbit coupling, which can change them.", "The remaining notes are on the crystal's structure and ground state.", "With spin–orbit coupling a gap in r²SCAN is usually too narrow, so it needn't be nearer the real one than the gap without.", "The magnetic orders were compared without spin–orbit coupling, which is strong on Ir, and can change which is lowest.", "r²SCAN can choose the wrong magnetic order, or give one to a crystal that really has none."], "caution": "Some of these results are doubtful; see the notes after them.", "structure": {"cell": {"a": 6.366, "b": 11.666, "c": 12.074}, "sites": [["Ca", "4a", 0, 0, 0.25], ["Ca", "8j", 0.2238, 0.0461, 0], ["Ca", "16k", 0.127, 0.2799, 0.1307], ["Ir", "4b", 0.5, 0, 0.25], ["N", "8j", 0.1074, 0.8502, 0], ["N", "16k", 0.203, 0.3828, 0.3032]], "relaxed_in": "r²SCAN", "starting_structure": "a calculated one from the Materials Project"}, "values": {"gap_slope_with_pressure_meV_per_GPa": 0.3, "gap_slope_with_log_volume_eV": -0.03, "least_direct_gap_slope_with_log_volume_eV": -0.17, "log_moment_slope_with_log_volume": 0.1, "hydrostatic_bulk_modulus_GPa": 89.1}, "ground_state": {"method": "r²SCAN", "program": "dft", "energy_above_hull_meV_per_atom": 86, "band_gap_eV": 0.49, "band_gap_with_spin_orbit_eV": 0.37, "magnetic_order": "antiferromagnetic"}, "notes_on_the_results": {"notes": ["With 2% less and more volume (steps of 0.02 in ln V), and the shape and atoms relaxed, in the same magnetic order, the pressure changes by +1.86 and −1.71 GPa, which is a bulk modulus of 89.1 GPa. Each 1% of volume changes a by 0.30%, b by 0.23% and c by 0.47%.", "The r²SCAN gap changes by 0 meV when squeezed and by −1 meV when stretched, so dE/d ln V is −0.03 eV and dE/dP is 0.3 meV per GPa.", "The least direct gap changes by +3 meV when squeezed and by −4 meV when stretched, so its dE/d ln V is −0.17 eV and its dE/dP is 1.9 meV per GPa.", "The integral of the spin density's size, which is 0.19 μB per atom, changes by −0.23% when squeezed and by +0.18% when stretched, so d ln m/d ln V is 0.10.", "A slope of under 1 eV in the volume is within the method's error, so even its sign is unsure.", "The remaining notes are on the crystal's structure and ground state.", "In its magnetic order, a distortion shifts atoms by up to 0.01 Å, which is averaged out in the structure that is given.", "The ground state's band edges weren't searched for again with spin–orbit coupling, so its gap with that may be too wide.", "Without a U, the gap in r²SCAN of a compound with moments on an open d shell can be several times too narrow."]}, "run_times": {"this_property": ["r²SCAN relaxation in a fixed cell, 7 runs (56 atoms, 45 k-points, spin-polarised): from 99 s (3 steps) to 4.0 min (5 steps) on 16 vCPUs (Intel Xeon), summing to 18 min.", "r²SCAN single point with band energies, 3 runs (56 atoms, 45 k-points, bands at 31 k-points, spin-polarised): 2.0 to 2.9 min each on 16 vCPUs (Intel Xeon), summing to 7.0 min.", "Together these used 6.8 vCPU-hours."]}}